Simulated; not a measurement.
{"formula": "Ir2FeSi", "space_group": "Cmcm", "property": "magnetic ground state among collinear orders", "method": {"name": "r²SCAN", "program": "dft", "known_error": "On metals of V to Ni other than oxides and halides in our tests, it told rightly whether a magnet has a net moment or is an antiferromagnet in 82 of 96, made strong magnets' net moments 14% too large on average, and gave moments to 13 of 22 that have no magnetic order. Its competing phases and elements may have used any of our builds. Put on one zero, their energies agreed within 0.13 meV per atom in nine of ten, but about one magnetic run in fifty ended in another state."}, "notes": ["The moments are spins alone, and a site's is that within a sphere whose radius is about 0.4 of its atom's shortest bond.", "The values with spin–orbit coupling rest on a further run, with no atom moved and the spins started along c. All the others leave it out.", "Moments that are too large can reverse the polarisation's sign, as they do in iron.", "r²SCAN puts the magnetic metals Cr, Fe and Co too low in energy beside many of their compounds, so one that has been made can seem unstable, most of all where that element is among its competing phases.", "In our tests r²SCAN made most magnetic metals' net moments too large, a few by over half. A weak moment can be several times too large, and even a large one may not be real."], "caution": "Some of these results are doubtful; see the notes after them.", "structure": {"cell": {"a": 2.862, "b": 10.69, "c": 7.061}, "sites": [["Ir", "8f", 0, 0.1291, 0.0349], ["Fe", "4c", 0, 0.4747, 0.25], ["Si", "4c", 0, 0.7486, 0.25]], "relaxed_in": "r²SCAN", "starting_structure": "a calculated one from the Alexandria database"}, "values": {"magnetic_order": "ferromagnetic", "kind_of_order_is_decided_in_this_method": false, "net_moment_μB_per_formula_unit": 3.94, "magnetisation_T": 0.85, "site_moments_μB": {"Ir": 0.33, "Fe": 3.33}, "spin_polarisation_at_fermi_level_percent": -26, "with_spin_orbit": {"sizes_of_spin_moments_μB": {"Ir": 0.33, "Fe": 3.33}, "net_spin_moment_μB_per_formula_unit": 3.93}, "without_it_on_the_same_k_points": {"sizes_of_spin_moments_μB": {"Ir": 0.34, "Fe": 3.34}, "net_spin_moment_μB_per_formula_unit": 3.95}, "list_of_orders": [{"order": "parallel spins", "energy_meV_per_magnetic_atom": 0}, {"order": "spins opposed in none of the Fe–Fe pairs at 2.86 Å, none at 3.57 Å and all at 5.53 Å", "energy_meV_per_magnetic_atom": 2.4}, {"order": "spins opposed in all of the Fe–Fe pairs at 2.86 Å, all at 3.57 Å and half at 5.53 Å", "energy_meV_per_magnetic_atom": 34}, {"order": "spins opposed in all of the Fe–Fe pairs at 2.86 Å, half at 3.57 Å and half at 5.53 Å", "energy_meV_per_magnetic_atom": 55}]}, "ground_state": {"method": "r²SCAN", "program": "dft", "energy_above_hull_meV_per_atom": 95}, "notes_on_the_results": {"notes": ["By their coarse meshes of k-points, the list's energies can be several meV off.", "The polarisation is averaged over about 0.1 eV, and is negative since it favours the minority spin.", "The magnetic order is undecided, since the lowest states are too close to rank with confidence. One of them has opposed spins and no net moment, and the values are for another.", "This is the lowest state found from 13 collinear starts. The list's distances and energies, per Fe, are from rougher runs with fewer k-points, on the structure relaxed from parallel spins. With the two compared states relaxed and with the full k-points, the best other state lies 2.1 meV per Fe higher. The list leaves out further states, from +58 up."]}}